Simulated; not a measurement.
{"formula": "CaRh2O6", "space_group": "P-31m", "property": "orbital make-up of the electronic states", "method": {"name": "r²SCAN, with Löwdin's projections of the states", "program": "our DFT code", "known_error": "In our tests on 61 crystals, our DFT code and VASP agreed within 0.05 eV on a centre and 1 point on a share nine times in ten, but another choice of orbitals often changes a share by 10 to 60% of itself, and typically moves a centre by 0.1 eV, or by 0.3 for an early metal's d and 0.7 for a metal's p."}, "notes": ["Our DFT code projects the states on free atoms' orbitals, made orthogonal by Löwdin's method, and our own script averages over energy, so counts and shares are approximate.", "A shell's centre is the mean energy of the middle 80% of its filled states, over all its element's atoms, and its marks are the means around their 10% and 90% points. Its count includes its share of the bonds, so a formally empty shell has one too.", "What a shell has below the lowest energy that is counted, as in the 2s bands of N, O and F, is left out, so its count can be short.", "Energies are from the valence-band top, and states are counted down to −12 eV. A shell may have gaps between its marks, so its centre is a mean and needn't be a level. Weight in a distant band can pull a mark far out, and the centre too.", "The shares of the highest filled and the lowest empty state are means over any states that are degenerate with them. Those within 0.3 eV can differ, since a flatter band nearby can outweigh that state.", "The rest of the states lies in shells that aren't named, such as most elements' outer s, or in no orbital, as between the atoms. Most metals' empty p shells aren't projected on, so their neighbours' counts and shares take in part of that weight.", "The empty d shell of Ca is projected on for the shares, and not for the counts.", "The d shell of Ca is wide enough to take in part of the neighbours' states, so its weight in the filled states can be too high.", "The remaining notes are on the crystal's structure and ground state.", "r²SCAN can choose the wrong magnetic order, or give one to a crystal that really has none."], "caution": "The crystal's structure or ground state is in some doubt; see the notes after the results.", "structure": {"cell": {"a": 5.138, "c": 4.976}, "sites": [["Ca", "1a", 0, 0, 0], ["Rh", "2d", "1/3", "2/3", 0.5], ["O", "6k", 0.3665, 0, 0.288]], "relaxed_in": "r²SCAN", "starting_structure": "a calculated one from the Alexandria database"}, "values": {"filled_shells": {"Rh 4d": {"electrons_per_atom": 6.7, "centre_eV": -4.1, "lower_mark_eV": -6.7, "upper_mark_eV": -0.6}, "O 2p": {"electrons_per_atom": 4.8, "centre_eV": -3.4, "lower_mark_eV": -6.3, "upper_mark_eV": -1.0}}, "shares_within_0.3_eV_of_the_valence_band_top_percent": {"O 2p": 52, "Rh 4d": 44, "Ca 3d": 1, "the rest": 2}, "shares_within_0.3_eV_of_the_conduction_band_bottom_percent": {"O 2p": 50, "Rh 4d": 47, "Ca 3d": 1, "the rest": 2}, "shares_of_the_highest_filled_state_percent": {"O 2p": 59, "Rh 4d": 39, "Ca 3d": 1, "the rest": 2}, "shares_of_the_lowest_empty_state_percent": {"O 2p": 50, "Rh 4d": 47, "Ca 3d": 2, "the rest": 1}}, "ground_state": {"method": "r²SCAN", "program": "our DFT code", "energy_above_hull_meV_per_atom": 68, "magnetic_order": "antiferromagnetic"}, "notes_on_the_results": {"notes": ["The remaining notes are on the crystal's structure and ground state.", "In its magnetic order, a distortion strains the crystal by up to 1.2% and shifts atoms by up to 0.03 Å, which is averaged out in the structure that is given.", "Without a U, the gap in r²SCAN of a compound with moments on an open d shell can be several times too narrow.", "The ground state leaves out spin–orbit coupling, which is strong on Rh, and can change or remove the moments, and with them the order and any gap."]}, "run_times": {"this_property": ["Our DFT code, r²SCAN single point with density of states, 2 runs (18 atoms, 175 k-points, 972-point k-mesh for the density of states, spin-polarised): 50 to 51 s each on 16 vCPUs (AMD EPYC).", "Of these, the runs added for the analysis of the shells (methods run: r²SCAN) used 14 vCPU-minutes.", "Of these, the runs added for the analysis of the band edges (methods run: r²SCAN) used 13 vCPU-minutes.", "A calculation may also rest on runs that weren't added for it."]}}